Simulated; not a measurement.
{"formula": "Y2Mg3Au9", "space_group": "C222", "property": "optical response and colour of a metal", "method": {"name": "r²SCAN", "program": "dft", "known_error": "In our tests on 21 metals, its reflectance near 633 nm missed the measured one by 4 percentage points in the median, but by 19 to 28 in copper, TiN and AuAl₂, and in an earlier test by 38 in VN."}, "notes": ["The spectrum is that of independent particles, without local fields or spin–orbit coupling. The free electrons' damping isn't calculated, but taken as 0.1 eV. The transitions between bands are smeared by 0.1 eV, and their lifetimes, which would smooth peaks and dips, are left out.", "A reflectance is a flat surface's at normal incidence, and the colour is that of its mirror reflection in daylight. They and ε are means over polarisations. The film is free-standing and has that mean ε, and the sunlight is AM1.5G. The sphere is far smaller than the wavelength, and a value for a range is a mean over photon energy.", "r²SCAN puts the filled d bands of Au too high, so any transitions from them begin too low, in a true metal by some tenths of an eV.", "The lowest plasmon is taken as the first energy at which ε₁ rises through zero with an ε₂ under 2, or under 5 if that zero is sharp."], "structure": {"cell": {"a": 5.432, "b": 9.922, "c": 9.939}, "sites": [["Y", "4k", 0.25, 0.25, 0.7448], ["Mg", "2a", 0, 0, 0], ["Mg", "2b", 0, 0.5, 0], ["Mg", "2c", 0.5, 0, 0.5], ["Au", "2d", 0, 0, 0.5], ["Au", "4k", 0.25, 0.25, 0.0448], ["Au", "4k", 0.25, 0.25, 0.4437], ["Au", "8l", 0.2486, 0.4499, 0.244]], "relaxed_in": "r²SCAN", "starting_structure": "a guess, made by putting other elements into a known structure and scaling its cell"}, "values": {"unscreened_plasma_energy_of_free_electrons_eV": 4.5, "least_unscreened_plasma_energy_over_polarisations_eV": 4.28, "polarisation_of_plasmon_and_onset": "along a", "lowest_plasmon_eV": null, "interband_onset_eV": null, "reflectance_percent": {"450 nm": 55, "550 nm": 64, "633 nm": 61, "650 nm": 61}, "permittivity_at_633_nm": {"ε1": -6.9, "ε2": 19}, "interband_ε2": {"0.5 eV": 77, "0.75 eV": 48, "1 eV": 30, "1.25 eV": 32, "1.5 eV": 22, "2 eV": 18, "3 eV": 10, "5 eV": 5.6}, "plasmonic_quality_−ε1/ε2_at_633_nm": 0.37, "colour_CIELAB": {"L*": 83, "a*": -2, "b*": 6, "C*": 7}, "sunlight_absorbed_by_an_opaque_piece_percent": 34, "daylight_through_a_10_nm_film_percent": 26, "width_of_hyperbolic_range_eV": 0.0, "absorption_of_a_small_sphere_in_water_um2_per_um3": {"400 to 700 nm": 20, "700 to 1350 nm": 4.9}, "mean_interband_ε2_from_800_to_2500_nm": 38}, "ground_state": {"method": "r²SCAN", "program": "dft", "energy_above_hull_meV_per_atom": 20, "magnetic_order": "none"}, "notes_on_the_results": {"notes": ["The free electrons' plasma energy is 4.50 eV (4.8 along a, 4.3 along b and 4.4 along c). The plasmon is given for light polarised along a, where the crystal conducts best. That polarisation's ε₁ first rises through zero at 8.05 eV, but with an ε₂ of 2.2 that is too damped to count as a plasmon. With such a loss a zero counts only if its width is under a fifth of its energy, and this one's width is 4.60 eV. That polarisation has no plasmon up to 22 eV.", "For light polarised along a, the ε₂ of the transitions between bands is already over 1 at 0.3 eV, the lowest energy that is looked at, so no onset is given.", "At 633 nm, depending on the polarisation, it reflects 55% along a, 63% along b and 64% along c, a contrast of 8 points by the unrounded values.", "The absorption of a small sphere of it in water has no strong, clear peak between 0.5 and 5 eV, but rises to 84 μm² per μm³ by 5 eV. The sphere's plasmon needs ε₁ near −3.5 and a small ε₂."]}, "run_times": {"this_property": ["r²SCAN single point with independent-particle optics (14 atoms, 256 k-points, 202 bands, k·p interpolation between the k-points): 6.5 min on 4 vCPUs (Intel Xeon)."]}}